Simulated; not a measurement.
{"formula": "Yb2CuOsO6", "space_group": "C2/m", "property": "Bader charges", "method": {"name": "r²SCAN+U (U = 3 eV on Cu), with Bader's analysis of the density", "program": "our DFT code", "known_error": "In our tests on over 100 crystals, our DFT code's and VASP's mean charges of an element differed by 0.01 e in the median, and by about 0.3 e at most, in perchlorates, where our DFT code's match a calculation with all the electrons."}, "notes": ["A Bader charge is not an oxidation state: in a salt it's usually smaller, and in an alloy it also counts how the atoms share the space.", "Our own script averages the atoms' charges, and gives any maximum of the density on a bond between two like atoms of a non-metal or metalloid to those atoms.", "Electrons between the atoms, as in an electride, count as an atom's unless the density has a maximum there.", "The values leave out spin–orbit coupling.", "The remaining notes are on the crystal's structure and ground state.", "r²SCAN binds trivalent Yb too weakly, by about 0.6 eV for each Yb atom beyond its usual error, and divalent YbCl₂ by 0.4, in our tests against measurement. It also puts Yb's filled 4f levels too high, which narrows the gap of a compound of divalent Yb or closes it.", "The magnetic orders were compared without spin–orbit coupling, which is strong on Os, and can change which is lowest.", "r²SCAN+U can choose the wrong magnetic order, or give one to a crystal that really has none."], "caution": "The crystal's structure or ground state is in some doubt; see the notes after the results.", "values": {"mean_charges_e": {"Yb": 1.97, "Cu": 1.13, "Os": 2.28, "O": -1.23}, "mean_basin_volumes_Å3": {"Yb": 13.3, "Cu": 10.0, "Os": 10.7, "O": 12.0}}, "structure": {"cell": {"a": 9.876, "b": 5.303, "c": 5.262, "beta": 120.02}, "sites": [["Yb", "4i", 0.2458, 0, 0.7141], ["Cu", "2a", 0, 0, 0], ["Os", "2d", 0, 0.5, 0.5], ["O", "4i", 0.2885, 0, 0.1644], ["O", "8j", 0.0755, 0.2485, 0.324]], "relaxed_in": "r²SCAN+U (U = 3 eV on Cu)", "starting_structure": "a calculated one from the Alexandria database"}, "ground_state": {"method": "r²SCAN+U", "program": "our DFT code", "energy_above_hull_meV_per_atom": 84, "magnetic_order": "antiferromagnetic"}, "notes_on_the_results": {"notes": ["The remaining notes are on the crystal's structure and ground state.", "The crystal comes out as a metal with its U, which suits insulators: a U favours moments, and an order of charges or orbitals that would open a gap can be missed."]}, "run_times": {"this_property": ["Our DFT code, r²SCAN+U single point with Bader charges (20 atoms, 432 k-points, spin-polarised): 8.0 min on 16 vCPUs (Intel Xeon)."]}}